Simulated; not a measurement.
{"formula": "MnCoIr2", "space_group": "I-4m2", "property": "optical response and colour of a metal", "method": {"name": "r²SCAN", "program": "dft", "known_error": "In our tests on 21 metals, its reflectance near 633 nm missed the measured one by 4 percentage points in the median, but by 19 to 28 in copper, TiN and AuAl₂, and in an earlier test by 38 in VN."}, "notes": ["The spectrum is that of independent particles, without local fields or spin–orbit coupling. The free electrons' damping isn't calculated, but taken as 0.1 eV. The transitions between bands are smeared by 0.1 eV, and their lifetimes, which would smooth peaks and dips, are left out.", "A reflectance is a flat surface's at normal incidence, and the colour is that of its mirror reflection in daylight. They and ε are means over polarisations. The film is free-standing and has that mean ε, and the sunlight is AM1.5G. The sphere is far smaller than the wavelength, and a value for a range is a mean over photon energy. The dip is the lowest clear local minimum from 390 to 750 nm, and its place is only rough.", "These are the figures of the magnetic order that is given, and can change much with that order. The plasma energy and colour can be far off if the moments are false. Its magnetic order, with its orbitals, has less symmetry than the structure, and so adds to any difference between polarisations. Domains, or warmth, would average that part out.", "The lowest plasmon is taken as the first energy at which ε₁ rises through zero with an ε₂ under 2, or under 5 if that zero is sharp.", "The remaining notes are on the crystal's structure and ground state.", "r²SCAN puts the magnetic metals Cr, Fe and Co too low in energy beside many of their compounds, so one that has been made can seem unstable, most of all where that element is among its competing phases.", "A non-collinear magnetic order, of which none was calculated, may be lower.", "r²SCAN can give a metal moments that are too large, or that the real one lacks, and can choose the wrong order."], "caution": "The crystal's structure or ground state is in some doubt; see the notes after the results.", "structure": {"cell": {"a": 3.701, "c": 7.702}, "sites": [["Mn", "2a", 0, 0, 0], ["Co", "2c", 0, 0.5, 0.25], ["Ir", "2b", 0, 0, 0.5], ["Ir", "2d", 0, 0.5, 0.75]], "relaxed_in": "r²SCAN", "starting_structure": "a calculated one from the Alexandria database"}, "values": {"unscreened_plasma_energy_of_free_electrons_eV": 3.39, "polarisation_of_plasmon_and_onset": "across c", "lowest_plasmon_eV": null, "interband_onset_eV": null, "reflectance_percent": {"450 nm": 65, "550 nm": 63, "633 nm": 63, "650 nm": 64}, "permittivity_at_633_nm": {"ε1": -2.6, "ε2": 34}, "dip_in_reflectance": {"wavelength_nm": 570, "reflectance_percent": 62}, "interband_ε2": {"0.5 eV": 122, "0.75 eV": 86, "1 eV": 58, "1.25 eV": 50, "1.5 eV": 44, "2 eV": 34, "3 eV": 24, "5 eV": 7.6}, "plasmonic_quality_−ε1/ε2_at_633_nm": 0.08, "colour_CIELAB": {"L*": 83, "a*": 1, "b*": -2, "C*": 2}, "sunlight_absorbed_by_an_opaque_piece_percent": 32, "daylight_through_a_10_nm_film_percent": 12, "width_of_hyperbolic_range_eV": null, "absorption_of_a_small_sphere_in_water_um2_per_um3": {"400 to 700 nm": 8.5, "700 to 1350 nm": 3.0}, "mean_interband_ε2_from_800_to_2500_nm": 69}, "ground_state": {"method": "r²SCAN", "program": "dft", "energy_above_hull_meV_per_atom": 119, "magnetic_order": "antiferromagnetic"}, "notes_on_the_results": {"notes": ["The free electrons' plasma energy is 3.39 eV (3.8 across c and 2.5 along c). The plasmon is given for light polarised across c, where the crystal conducts best. That polarisation's ε₁ first rises through zero at 8.77 eV, but with an ε₂ of 3.1 that is too damped to count as a plasmon. With such a loss a zero counts only if its width is under a fifth of its energy, and this one's width is 3.55 eV. That polarisation has no plasmon up to 24 eV.", "For light polarised across c, the ε₂ of the transitions between bands is already over 1 at 0.3 eV, the lowest energy that is looked at, so no onset is given.", "At 633 nm, by axis, ε is −5.3 + 31i across c and 2.9 + 41i along c. Depending on the polarisation, the reflectance runs from 62 to 65%, a contrast of 3 points.", "The absorption of a small sphere of it in water has no strong, clear peak between 0.5 and 5 eV, but rises to 65 μm² per μm³ by 5 eV. The sphere's plasmon needs ε₁ near −3.5 and a small ε₂.", "From 0.3 eV, the lowest energy that is looked at, to 2.19 eV, ε₁ is negative for one polarisation and positive for another. But to count as hyperbolic it has to be larger in size than ε₂ in both, and no such range is 0.05 eV wide. Within that stretch it comes nearest at 0.55 eV, where ε is −44 + 138i across c and 28 + 99i along c.", "The order of its spins splits polarisations that the structure makes alike, so its contrast between polarisations and any hyperbolic range may owe something to that order, and aren't given as values.", "The remaining notes are on the crystal's structure and ground state.", "In its magnetic order, a distortion strains the crystal by up to 2.2% and shifts atoms by up to 0.03 Å, which is averaged out in the structure that is given."]}, "run_times": {"this_property": ["r²SCAN single point with independent-particle optics (8 atoms, 880 k-points, 440-point k-mesh for the optics, 142 bands, k·p interpolation between the k-points, spin-polarised): 2.3 min on 16 vCPUs (Intel Xeon)."]}}